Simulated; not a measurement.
{"material": "amorphous Zr₇₈Al₂₂", "family": "amorphous metals", "design": {"base": "Zr", "second": "Al", "second_percent": 22, "third": null, "third_percent": 0, "fourth": null, "fourth_percent": 0}, "nominal_atomic_percent": {"Al": 22.0, "Zr": 78.0}, "method": "One cell of this glass, which learned potentials quenched from the melt and DFT then relaxed. One cell's values scatter about the glass's. So fast a quench leaves more disorder than a real glass has, and the composition may really crystallise or unmix. VASP then calculated the cells in r²SCAN at one k-point, without spin. A cell counts as relaxed if no force is over 0.15 eV/Å. For the moduli, our DFT code relaxed the atoms of this cell further, to a tolerance of 0.01 eV/Å, in r²SCAN at one k-point, at VASP's volume and with spin treated as in VASP. Atoms moved by up to 0.18 Å, so the moduli are of a slightly different structure from the other values'. Our DFT code then relaxed the atoms again under each of six strains, at ±1%. A cell gives no moduli if an atom then moves by over 0.15 Å. One k-point is coarse for a metal, so a finer mesh could move the moduli either way. The moduli are Voigt's averages, an upper bound. Neighbours are counted within the mean of their solid-angle shells, and their means are over the atoms. The mean bond length averages each kind of bond's median. The formation energy is from the elements' crystals and molecules, whose runs had their own cutoff and k-meshes, with no correction.", "check_against_measurements": {"summary": "Against measurements on amorphous metals, this method's mean error, and its root-mean-square error in a change, were: density 3% high and 9% (31 cases); Young's modulus 9% low and 17% (58 cases, and 2 with no value). Over amorphous materials of all sorts, they were 1% high and 2% for 50 bond lengths, and 1% high and 13% for 53 coordination numbers. No formation energy or thermal conductivity was compared. Magnetisations were compared almost only for alloys rich in Fe, Co and Ni. The spins start parallel, so a dilute alloy can keep a moment here and really be no ferromagnet, as Co₄₅Y₅₅ did, with 0.12 T. Moduli for which DFT relaxed the atoms under strain, as here, weren't compared with measurements. In those that were, a learned potential proposed how the atoms shift, which relaxes them less fully, and so gives stiffer values. So this record's method is probably further below measured moduli, on average, than that comparison shows.", "properties": {"density": {"bar": "missed, with an error in a change of 9%, against a bar of 5.5% and 80% for predicting no change", "least_change_taken_as_resolved": "10%"}, "Young's modulus": {"bar": "unchecked", "least_change_taken_as_resolved": "22%"}}}, "atoms_in_the_cell": {"Al": 22, "Zr": 78}, "density_g_per_cm3": 5.908, "youngs_modulus_gpa": 68.719, "mean_coordination": 12.3, "mean_bond_length_angstrom": 3.132, "formation_energy_ev_per_atom": -0.121, "bulk_modulus_gpa": 94.827, "shear_modulus_gpa": 24.912, "failures": [], "structure_from_the_learned_potential": {"cubic_cell_side_angstrom": 12.958, "positions_angstrom": {"Al": [[12.186, 0.659, 6.862], [7.163, 10.566, 0.571], [5.522, 5.987, 10.231], [10.152, 3.796, 3.613], [6.29, 3.393, 9.518], [7.808, 6.477, 1.072], [9.169, 12.082, 12.799], [2.031, 3.946, 5.945], [7.237, 11.395, 8.15], [4.783, 3.083, 1.06], [6.297, 1.575, 11.324], [12.907, 8.963, 0.977], [4.265, 8.367, 1.606], [4.348, 9.237, 10.172], [3.367, 11.721, 4.788], [12.132, 2.759, 12.546], [11.576, 0.21, 12.085], [8.266, 1.648, 4.125], [2.863, 6.466, 4.795], [12.91, 6.929, 9.736], [11.86, 6.653, 1.902], [0.425, 11.551, 4.194]], "Zr": [[1.808, 7.054, 2.293], [3.832, 4.258, 8.29], [9.821, 2.484, 6.547], [0.661, 5.762, 12.7], [9.344, 12.415, 6.422], [4.346, 7.487, 7.538], [2.624, 3.993, 3.154], [3.764, 5.797, 0.026], [9.852, 6.841, 8.801], [7.039, 10.292, 5.461], [7.564, 4.683, 4.514], [9.486, 6.807, 3.473], [6.177, 12.859, 5.568], [9.91, 10.017, 4.311], [1.873, 12.157, 7.198], [8.709, 9.437, 11.235], [4.325, 10.666, 12.885], [12.067, 10.735, 6.62], [3.424, 0.575, 2.44], [2.108, 8.67, 12.162], [4.906, 4.864, 5.7], [9.141, 2.1, 11.75], [6.061, 8.046, 12.319], [5.413, 11.326, 2.788], [9.735, 8.931, 1.257], [7.73, 3.565, 1.892], [1.047, 4.124, 10.209], [1.421, 1.242, 4.675], [6.961, 7.431, 5.705], [11.506, 11.478, 1.866], [12.068, 7.791, 6.754], [9.727, 12.026, 9.765], [7.02, 8.664, 2.747], [1.297, 11.652, 12.666], [8.348, 6.328, 11.106], [10.125, 1.531, 1.569], [11.105, 0.527, 4.178], [2.804, 6.713, 10.186], [9.927, 5.568, 6.077], [5.268, 5.827, 2.695], [4.493, 10.647, 7.48], [0.349, 0.8, 1.757], [1.292, 1.238, 10.938], [12.166, 4.535, 7.808], [6.702, 0.666, 1.057], [2.018, 2.938, 0.391], [1.521, 2.092, 8.026], [3.849, 3.334, 11.053], [7.1, 5.569, 7.791], [12.336, 8.818, 3.769], [5.461, 2.453, 3.769], [4.418, 8.853, 4.478], [11.247, 9.382, 9.264], [1.683, 6.365, 7.458], [12.698, 3.809, 2.241], [10.106, 4.759, 0.62], [12.368, 3.089, 5.252], [11.142, 7.45, 12.038], [2.979, 11.746, 10.141], [3.808, 1.545, 6.1], [9.28, 9.185, 7.097], [11.411, 1.919, 9.476], [3.895, 0.547, 12.413], [7.968, 1.091, 8.911], [2.194, 10.364, 2.323], [12.937, 5.862, 4.577], [6.909, 8.54, 9.02], [8.451, 11.94, 2.901], [6.705, 4.354, 12.306], [6.699, 2.615, 6.709], [11.569, 10.324, 11.853], [11.187, 4.809, 10.803], [4.744, 0.879, 8.886], [1.571, 9.353, 8.675], [6.436, 11.722, 10.873], [12.801, 12.065, 9.474], [9.117, 3.914, 9.141], [1.762, 9.117, 5.531]]}}, "structure_relaxed_by_dft": {"cubic_cell_side_angstrom": 12.94, "positions_angstrom": {"Al": [[12.135, 0.644, 6.886], [7.216, 10.521, 0.59], [5.548, 6.008, 10.206], [10.107, 3.729, 3.616], [6.21, 3.372, 9.486], [7.697, 6.386, 1.121], [9.185, 12.057, 12.719], [1.943, 4.021, 6.003], [7.22, 11.383, 8.193], [4.854, 3.038, 1.004], [6.219, 1.607, 11.366], [0.018, 8.898, 0.906], [4.29, 8.356, 1.645], [4.386, 9.298, 10.154], [3.334, 11.644, 4.794], [12.145, 2.789, 12.561], [11.581, 0.226, 12.048], [8.316, 1.615, 4.165], [2.811, 6.365, 4.771], [12.884, 7.059, 9.694], [11.894, 6.633, 1.847], [0.564, 11.559, 4.046]], "Zr": [[1.831, 6.948, 2.245], [3.769, 4.327, 8.355], [9.798, 2.492, 6.616], [0.711, 5.697, 12.674], [9.302, 12.399, 6.424], [4.494, 7.397, 7.572], [2.669, 3.933, 3.238], [3.859, 5.746, 0.061], [9.864, 6.901, 8.867], [6.882, 10.294, 5.547], [7.527, 4.611, 4.526], [9.514, 6.649, 3.391], [6.108, 12.822, 5.547], [9.673, 9.852, 4.238], [1.841, 12.163, 7.189], [8.81, 9.478, 11.163], [4.382, 10.708, 12.88], [12.008, 10.786, 6.391], [3.337, 0.496, 2.524], [2.306, 8.634, 12.204], [4.866, 4.803, 5.731], [9.14, 2.072, 11.798], [6.062, 8.09, 12.279], [5.38, 11.211, 2.789], [9.681, 8.788, 1.263], [7.76, 3.445, 1.889], [1.045, 4.208, 10.149], [1.388, 1.261, 4.686], [6.957, 7.344, 5.656], [11.481, 11.372, 1.783], [12.026, 7.845, 6.663], [9.758, 12.111, 9.687], [6.991, 8.595, 2.835], [1.254, 11.64, 12.546], [8.382, 6.445, 11.173], [10.15, 1.435, 1.58], [11.111, 0.352, 4.191], [2.826, 6.777, 10.188], [9.838, 5.576, 6.118], [5.243, 5.77, 2.76], [4.399, 10.599, 7.505], [0.324, 0.769, 1.726], [1.313, 1.316, 10.926], [12.188, 4.668, 7.773], [6.656, 0.581, 1.051], [2.051, 2.953, 0.497], [1.469, 2.119, 8.054], [3.796, 3.329, 11.069], [7.122, 5.505, 7.794], [12.25, 8.86, 3.683], [5.452, 2.345, 3.708], [4.437, 8.697, 4.56], [11.191, 9.519, 9.084], [1.74, 6.568, 7.449], [12.668, 3.835, 2.301], [10.045, 4.763, 0.611], [12.288, 3.063, 5.267], [11.111, 7.484, 11.964], [2.992, 11.809, 10.116], [3.766, 1.599, 6.055], [9.208, 9.18, 7.023], [11.376, 2.002, 9.491], [3.807, 0.547, 12.508], [7.916, 1.105, 8.971], [2.256, 10.338, 2.222], [12.872, 5.917, 4.625], [6.922, 8.518, 9.019], [8.466, 11.966, 2.845], [6.754, 4.364, 12.229], [6.676, 2.548, 6.734], [11.764, 10.275, 11.627], [11.232, 4.865, 10.81], [4.738, 0.888, 8.847], [1.54, 9.477, 8.77], [6.461, 11.757, 10.907], [12.764, 12.146, 9.398], [9.065, 3.935, 9.233], [1.722, 9.087, 5.39]]}}, "run_times": ["tight r²SCAN relaxation in our DFT code, 6 runs (100 atoms): 22 to 66 s each on 16 vCPUs (AMD EPYC, Intel Xeon).", "r²SCAN relaxations in our DFT code at a strain of each sign, 27 runs (100 atoms): 45 to 135 s each on 16 vCPUs (AMD EPYC, Intel Xeon)."]}